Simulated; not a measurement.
{"series": "Ru(CH2CHCHCH2)(PhEt)* + O* → Ru(cyclo[C(CHCH3)CHCHCHCHCH])(CH2CHCHCH2)* + OH* (PhEt is ethylbenzene, C8H10) on Ru(0001)", "what_changes": "the layer that covers the face", "about": "These values are gathered from the members' own records, and the series may have further members that aren't given here. A pair of members is compared in the methods that have both. The methods disagree on it if two put it in opposite orders, each by more than any stated margin, and it's otherwise too close to tell if one is within that margin. Signs are counted likewise. A percentage is null where the mean size is within the margin. Agreement between methods doesn't show that they're right.", "quantities": [{"quantity": "the top above the reactants, in eV", "methods_and_checks": ["Plane-wave PAW DFT. rev-vdW-DF2 made the structures and vibrations, from starts that learned potentials proposed, and r²SCAN+rVV10, optB88-vdW and RPBE are single points on those structures. optB88-vdW is close kin to rev-vdW-DF2, so their agreement shows little. RPBE has no dispersion, so it binds large fragments too weakly, to the slab and to each other. A star marks what is adsorbed. Energies are electronic, with no zero-point energy unless they say so. PET-MAD ran with D3 dispersion. A covered cell keeps its whole layer, and no barrier to getting through that is counted. Against 15 barriers of small molecules on Ru, Rh, Ir and NiAl, derived from measurements (three are those of functionals that match molecular beams, one of them RPBE), the mean absolute error was 0.41 eV (46% of the mean size) in rev-vdW-DF2, 0.50 (55%) in r²SCAN+rVV10, 0.35 (39%) in optB88-vdW and 0.16 (18%) in RPBE. On average rev-vdW-DF2 put the 7 from the gas 0.56 eV (77%) too low, the 5 splittings on the surface 0.29 eV (31%) too low and the 3 recombinations 0.28 eV (22%) too high. In rev-vdW-DF2, 29 differences between them of over 0.2 eV (0.87 on average) were 58% off, and 86% had the right sign. So rev-vdW-DF2 missed our pass mark (0.2 eV and 25%, with differences under 50% off and 85% right in sign). RPBE met it. Trends between faces are barely tested. No measured case had a halogen, a precursor or a large ligand, or was on Mo or a silicide. That check is of clean faces. Among spectators only two values were checked, water's binding among O on Ru and CO's barrier to burning among O on Rh (with 0.44 of a layer, against the measured 0.5), and the mean absolute error was 0.18 eV (20% of the mean size) in rev-vdW-DF2, 0.33 (37%) in r²SCAN+rVV10, 0.18 (21%) in optB88-vdW and 0.27 (30%) in RPBE. These are too few for a pass."], "members": [{"member": "none", "rev-vdW-DF2": 1.74, "r²SCAN+rVV10": 1.83, "optB88-vdW": 1.69, "RPBE": 1.74}, {"member": "O*, 8 in the cell, or 5.0 a nm²", "note": "Its own record lists doubts.", "rev-vdW-DF2": 1.03, "r²SCAN+rVV10": 1.11, "optB88-vdW": 1.03, "RPBE": 0.97}, {"member": "O*, 12 in the cell, or 7.5 a nm²", "note": "Its own record lists doubts.", "rev-vdW-DF2": 1.25, "r²SCAN+rVV10": 1.2, "optB88-vdW": 1.22, "RPBE": 1.56}], "agreement": {"margin": 0.05, "all methods but RPBE": {"on_each_member's_sign": {"agree": 3, "disagree": 0}, "on_each_pair's_order": {"agree": 3, "disagree": 0}}, "all methods": {"on_each_member's_sign": {"agree": 3, "disagree": 0}, "on_each_pair's_order": {"agree": 3, "disagree": 0}}, "r²SCAN+rVV10 against rev-vdW-DF2": {"on_each_member's_sign": {"agree": 3, "disagree": 0}, "on_each_pair's_order": {"agree": 3, "disagree": 0}, "mean_difference": 0.04, "mean_absolute_difference_as_percent_of_the_mean_size": 5.5, "mean_absolute_difference_in_changes_between_members_as_percent_of_their_mean_size": 19.7}, "optB88-vdW against rev-vdW-DF2": {"on_each_member's_sign": {"agree": 3, "disagree": 0}, "on_each_pair's_order": {"agree": 3, "disagree": 0}, "mean_difference": -0.0267, "mean_absolute_difference_as_percent_of_the_mean_size": 2.0, "mean_absolute_difference_in_changes_between_members_as_percent_of_their_mean_size": 7.0}, "RPBE against rev-vdW-DF2": {"on_each_member's_sign": {"agree": 3, "disagree": 0}, "on_each_pair's_order": {"agree": 3, "disagree": 0}, "mean_difference": 0.0833, "mean_absolute_difference_as_percent_of_the_mean_size": 9.2, "mean_absolute_difference_in_changes_between_members_as_percent_of_their_mean_size": 52.1}}}]}